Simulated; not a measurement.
{"formula": "Na5NbS4Cl2", "space_group": "Amm2", "property": "orbital make-up of the electronic states", "method": {"name": "r²SCAN+rVV10, with Löwdin's projections of the states", "program": "our DFT code", "known_error": "In our tests on 61 crystals, our DFT code and VASP agreed within 0.05 eV on a centre and 1 point on a share nine times in ten, but another choice of orbitals often changes a share by 10 to 60% of itself, and typically moves a centre by 0.1 eV, or by 0.3 for an early metal's d and 0.7 for a metal's p."}, "notes": ["Our DFT code projects the states on free atoms' orbitals, made orthogonal by Löwdin's method, and our own script averages over energy, so counts and shares are approximate.", "A shell's centre is the mean energy of the middle 80% of its filled states, over all its element's atoms, and its marks are the means around their 10% and 90% points. Its count includes its share of the bonds, so a formally empty shell has one too.", "Energies are from the valence-band top, and states are counted down to −17 eV. A shell may have gaps between its marks, so its centre is a mean and needn't be a level. Weight in a distant band can pull a mark far out, and the centre too.", "The shares of the highest filled and the lowest empty state are means over any states that are degenerate with them. Those within 0.3 eV can differ, since a flatter band nearby can outweigh that state.", "The rest of the states lies in shells that aren't named, such as most elements' outer s, or in no orbital, as between the atoms. Most metals' empty p shells aren't projected on, so their neighbours' counts and shares take in part of that weight.", "The remaining notes are on the crystal's structure and ground state.", "The gap in r²SCAN+rVV10 is typically 20 to 30% too narrow, by our tests."], "structure": {"cell": {"a": 8.005, "b": 11.063, "c": 6.737}, "sites": [["Na", "2a", 0, 0, 0], ["Na", "8f", 0.2514, 0.1957, 0.4849], ["Nb", "2b", 0.5, 0, 0.9633], ["S", "4c", 0.2713, 0, 0.7613], ["S", "4e", 0.5, 0.1641, 0.1695], ["Cl", "4d", 0, 0.1955, 0.2192]], "relaxed_in": "r²SCAN+rVV10", "starting_structure": "a calculated one from the Alexandria database"}, "values": {"filled_shells": {"Nb 4d": {"electrons_per_atom": 3.8, "centre_eV": null, "lower_mark_eV": null, "upper_mark_eV": -1.7}, "S 3p": {"electrons_per_atom": 4.8, "centre_eV": -1.47, "lower_mark_eV": -2.6, "upper_mark_eV": -0.4}, "Cl 3p": {"electrons_per_atom": 5.8, "centre_eV": -2.28, "lower_mark_eV": -3.0, "upper_mark_eV": -1.5}}, "shares_within_0.3_eV_of_the_valence_band_top_percent": {"S 3p": 97, "Nb 4d": 1, "Cl 3p": 1, "the rest": 2}, "shares_within_0.3_eV_of_the_conduction_band_bottom_percent": {"Nb 4d": 62, "S 3p": 23, "Cl 3p": 1, "the rest": 14}, "shares_of_the_highest_filled_state_percent": {"S 3p": 98, "Cl 3p": 1, "the rest": 1}, "shares_of_the_lowest_empty_state_percent": {"Nb 4d": 63, "S 3p": 19, "Cl 3p": 1, "the rest": 18}}, "ground_state": {"method": "r²SCAN+rVV10", "program": "our DFT code", "energy_above_hull_meV_per_atom": 42, "magnetic_order": "none"}, "notes_on_the_results": {"notes": ["Part of Nb 4d lies far down, among the s bands, which pull its lower mark down to −7.7 eV, and can pull its centre too, which comes out at −2.43 eV, so neither is given as a value."]}, "run_times": {"this_property": ["Our DFT code, r²SCAN+rVV10 single point with density of states (12 atoms, 75 k-points, 700-point k-mesh for the density of states): 42 s on 16 vCPUs (Intel Xeon)."]}}